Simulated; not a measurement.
{"formula": "Na2Mn2(C2O4)3·2H2O", "space_group": "P2_1/c", "property": "a calculation that gave no result", "of": {"calculation": "magnetocrystalline anisotropy", "settings": {"functional": "r2SCAN", "self-consistent": false}}, "method": {"name": "magnetocrystalline anisotropy, for the crystal as relaxed in r²SCAN+U+rVV10 (U = 1.7 eV on Mn)", "program": "dft"}, "notes": ["The remaining notes are on the crystal's structure and ground state.", "In our tests on oxides of divalent Mn or Ni, the gap in r²SCAN with a U was mostly too narrow, by up to 1.8 eV.", "r²SCAN+U+rVV10 can choose the wrong magnetic order, or give one to a crystal that really has none."], "structure": {"cell": {"a": 5.931, "b": 15.628, "c": 7.014, "beta": 99.76}, "sites": [["Na", "4e", 0.0337, 0.1809, 0.1995], ["Mn", "4e", 0.2317, 0.102, 0.7981], ["H", "4e", 0.3306, 0.0222, 0.1505], ["H", "4e", 0.4602, 0.1133, 0.1616], ["C", "4e", 0.006, 0.5378, 0.0718], ["C", "4e", 0.29, 0.6577, 0.7009], ["C", "4e", 0.4413, 0.7389, 0.7432], ["O", "4e", 0.0782, 0.6694, 0.6552], ["O", "4e", 0.0912, 0.1059, 0.491], ["O", "4e", 0.1104, 0.526, 0.241], ["O", "4e", 0.3186, 0.0818, 0.1066], ["O", "4e", 0.3505, 0.2301, 0.7699], ["O", "4e", 0.3489, 0.6941, 0.2874], ["O", "4e", 0.3939, 0.5872, 0.7158]], "relaxed_in": "r²SCAN+U+rVV10 (U = 1.7 eV on Mn)", "starting_structure": "a measured one from the Crystallography Open Database"}, "ground_state": {"method": "r²SCAN+U+rVV10", "program": "dft", "energy_above_hull_meV_per_atom": 83, "magnetic_order": "antiferromagnetic"}, "notes_on_the_results": {"notes": ["The anisotropy is not settled, since the spins' response to spin–orbit coupling comes out unstable. An unstable response may be the method's fault, or the calculated collinear order may be no minimum."]}, "run_times": {"this_calculation": ["r²SCAN single point with force-theorem magnetic anisotropy, stopped by an error, 3 runs (112 atoms, 8 k-points, spin-polarised): 6.5 to 9.6 min each on 16 vCPUs (AMD EPYC), summing to 23 min."]}}